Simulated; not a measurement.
{"layers_of": "NH2", "formula": "H2N", "series": "Only the coverage changes.", "face": "Ru(0001)", "about": "Part of a network of reactions for the thermal atomic layer deposition of Ru on itself. The slab was cut from the crystal at rev-vdW-DF2's lattice (a = 2.711, c = 4.276 Å), and is 6.4 Å thick, with its lowest 50% of atoms held. In rev-vdW-DF2's tests of this slab with Cl, CO and an adatom, a finer k-mesh than the energies' moved an energy of adsorption by up to 0.01 eV (0.5%), a wider cell (where the site was the same) by 0.01 eV (0.6%), and more held layers by 0.07 eV (3.3%), where the percentages are of those energies' mean size.", "method": "Plane-wave PAW DFT in our DFT code. rev-vdW-DF2 made the structures and vibrations, from starts that learned potentials proposed, and r²SCAN+rVV10, optB88-vdW and RPBE are single points on those structures. optB88-vdW is close kin to rev-vdW-DF2, so their agreement shows little. RPBE has no dispersion, so it binds large fragments too weakly, to the slab and to each other. A star marks what is adsorbed. Energies are electronic, with no zero-point energy unless they say so. PET-MAD ran with D3 dispersion. The slab is Ru64, with its lowest 32 atoms held, in a cell of 1.02 nm² by 22.5 Å, with a dipole correction. Its k-mesh is 2×2 shifted for structures and 3×3 shifted for energies, which are extrapolated from a Gaussian smearing of 0.2 eV. Each energy had a search for lower electronic states. rev-vdW-DF2's also tested for a magnet, and the other methods have spin only where it found one. Each layer is the lowest that was found with every copy whole and touching the slab, and with no atom of the slab over about 1.8 Å from its site. It has to repeat with the cell, so an order that doesn't fit is missed. Copies may not come within bonding distance, of about 1.25 single bonds, except by metal, Si or B atoms, or as bare P. Nothing here tests a layer against breaking up, or against a compound of the film.", "known_errors": ["Against 9 binding energies of H, O and small molecules on Ru, Rh and Ir, derived from measurements, the mean absolute error was 0.33 eV (29% of the mean size) in rev-vdW-DF2, 0.49 (43%) in r²SCAN+rVV10, 0.33 (29%) in optB88-vdW and 0.29 (25%) in RPBE. In rev-vdW-DF2, all of them were too strong. RPBE's error is mostly that of NH₃ and two alkanes, which it binds too weakly or not at all. In rev-vdW-DF2, 7 differences between them of over 0.2 eV (0.61 on average) were 25% off, and 100% had the right sign. So rev-vdW-DF2 missed our pass mark (0.2 eV and 25%, with differences under 50% off and 85% right in sign). Trends between faces are barely tested. No measured case had a halogen, a precursor or a large ligand, or was on Mo or a compound.", "Against the 7 densest layers seen in vacuum on Ru and Rh, the mean absolute error was 0.10 of a layer (17% of the mean size) in rev-vdW-DF2, 0.14 (23%) in r²SCAN+rVV10, 0.10 (17%) in optB88-vdW and 0.08 (14%) in RPBE. Ours end where one more molecule binds by under 30 kT, partly at assumed temperatures, and Cl's and Br's were 56% and 31% too dense in rev-vdW-DF2, though slow sticking may limit the measured ones. Against 2 measured falls of binding with coverage on Ru, the mean absolute error was 0.18 eV (41% of the mean size) in rev-vdW-DF2, 0.15 (34%) in r²SCAN+rVV10, 0.18 (40%) in optB88-vdW and 0.07 (16%) in RPBE. So rev-vdW-DF2 met our pass mark (20% in the layers, and 0.2 eV and 50% in the falls). No measured case was of a large ligand, or on Mo or a compound.", "For 42 random fragments and faces, a search twice as long from another seed differed by 0.010 eV a copy on average over 216 counts (4% of their mean change with coverage), and 0.24 at worst, where no atom of the slab had moved by over 0.8 Å. Where one had, it was 0.037 eV a copy on average over 69 counts (11% of their mean change with coverage), and 0.23 at worst.", "In 54 random cases with no spin in the narrower cells, VASP's r²SCAN+rVV10 gave the changes in a copy's mean energy with coverage within 0.011 eV of this program's on average (2.4% of their mean size), and 0.05 eV at worst."], "search": "At each count the learned potential PET-MAD began 64 to 128 relaxations, of ordered and random arrangements and of changes to the lowest. Another learned potential also ranked the lowest, with short anneals. DFT relaxed up to 4 of each count, and a lower one may exist.", "reaction": "NH3(g) → NH2* + 0.5 H2(g)", "how_to_read": "A further copy's energy is the mean for those added since the row before. Structures have z from the clean slab's highest atom. Distances between copies leave out H. Only the last listed copy vibrates, with everything else still, and it needn't be a typical one.", "clean_face_in_rev-vdW-DF2": {"sides_Å": [[10.84, 0.0], [-5.42, 9.39]], "repeats_of_its_smallest_cell": 16, "work_function_eV": 5.3, "highest_atoms_Å": "Ru 0.01 1.56 -2.06; Ru -1.35 3.91 -2.06; Ru -2.70 6.26 -2.06; Ru -4.06 8.60 -2.06; Ru 2.72 1.56 -2.06; Ru 1.36 3.91 -2.06; Ru 0.01 6.26 -2.06; Ru -1.35 8.60 -2.06; Ru 5.43 1.56 -2.06; Ru 4.07 3.91 -2.06; Ru 2.72 6.26 -2.06; Ru 1.36 8.60 -2.06; Ru 8.14 1.56 -2.06; Ru 6.78 3.91 -2.06; Ru 5.43 6.26 -2.06; Ru 4.07 8.60 -2.06; Ru 1.36 0.78 0.00; Ru 0.00 3.13 0.00; Ru -1.35 5.48 0.00; Ru -2.71 7.82 0.00; Ru 4.07 0.78 0.00; Ru 2.71 3.13 0.00; Ru 1.36 5.48 0.00; Ru 0.00 7.82 0.00; Ru 6.78 0.78 0.00; Ru 5.42 3.13 0.00; Ru 4.07 5.48 0.00; Ru 2.71 7.82 0.00; Ru 9.49 0.78 0.00; Ru 8.13 3.13 0.00; Ru 6.78 5.48 0.00; Ru 5.42 7.82 0.00"}, "layers": [{"copies": 1, "per_nm²": 1.0, "each_further_copy_eV": {"rev-vdW-DF2": -0.75, "r²SCAN+rVV10": -0.81, "optB88-vdW": -0.73, "RPBE": -0.18, "range": "0.63 eV, 102% of their mean size (0.08 eV without RPBE)", "signs": "agree"}, "in_rev-vdW-DF2": {"copies_by_their_bonds": {"N to 2 Ru": 1}, "bonds_to_the_slab_Å": {"N–Ru": "2.11"}, "mean_bader_charge_e": -0.33, "work_function_eV": 4.85, "largest_move_of_a_slab_atom_Å": 0.07, "the_last_copy's_wavenumbers_cm-1": "157 297 476 617 635 708 1505 3324 3406", "structure_Å": "N 6.78 3.07 1.71; H 6.78 3.89 2.33; H 6.78 2.23 2.31"}}, {"copies": 4, "per_nm²": 3.9, "each_further_copy_eV": {"rev-vdW-DF2": -0.66, "r²SCAN+rVV10": -0.73, "optB88-vdW": -0.65, "RPBE": -0.09, "range": "0.64 eV, 120% of their mean size (0.08 eV without RPBE)", "signs": "agree"}, "mean_of_all_copies_eV": {"rev-vdW-DF2": -0.68, "r²SCAN+rVV10": -0.75, "optB88-vdW": -0.67, "RPBE": -0.11}, "in_rev-vdW-DF2": {"copies_by_their_bonds": {"N to 2 Ru": 4}, "bonds_to_the_slab_Å": {"N–Ru": "2.08 to 2.13"}, "to_the_nearest_other_copy_Å": "3.02 to 3.70", "mean_bader_charge_e": -0.35, "work_function_eV": 3.73, "largest_move_of_a_slab_atom_Å": 0.26, "the_last_copy's_wavenumbers_cm-1": "165 287 463 623 630 676 1486 3310 3399", "structure_Å": "N -1.51 3.12 1.75; H -1.53 3.96 2.34; H -1.53 2.30 2.36; N 1.51 3.06 1.75; H 1.51 3.90 2.35; H 1.54 2.23 2.35; N 1.96 6.69 1.72; H 1.25 7.14 2.31; H 2.69 6.31 2.32; N 5.42 5.38 1.71; H 5.46 6.19 2.32; H 5.43 4.53 2.29"}}, {"copies": 6, "per_nm²": 5.9, "each_further_copy_eV": {"rev-vdW-DF2": -0.56, "r²SCAN+rVV10": -0.64, "optB88-vdW": -0.57, "RPBE": 0.02, "range": "0.66 eV, 147% of their mean size (0.08 eV without RPBE)", "signs": "too near zero to tell"}, "mean_of_all_copies_eV": {"rev-vdW-DF2": -0.64, "r²SCAN+rVV10": -0.71, "optB88-vdW": -0.64, "RPBE": -0.07}, "in_rev-vdW-DF2": {"copies_by_their_bonds": {"N to 2 Ru": 6}, "bonds_to_the_slab_Å": {"N–Ru": "2.08 to 2.14"}, "to_the_nearest_other_copy_Å": "3.03 to 3.63", "mean_bader_charge_e": -0.37, "work_function_eV": 3.2, "largest_move_of_a_slab_atom_Å": 0.29, "the_last_copy's_wavenumbers_cm-1": "183 283 455 612 643 664 1470 3307 3406", "structure_Å": "N -0.77 6.50 1.78; H -0.02 6.12 2.37; H -1.50 6.88 2.39; N 6.62 3.14 1.76; H 6.60 3.98 2.34; H 6.62 2.31 2.36; N -1.19 3.02 1.75; H -1.23 3.84 2.36; H -1.18 2.17 2.33; N 0.76 9.11 1.78; H 1.49 8.70 2.37; H 0.03 9.52 2.37; N 2.12 4.34 1.72; H 1.40 3.90 2.31; H 2.84 4.75 2.31; N 2.70 0.72 1.73; H 2.68 1.56 2.32; H 2.65 -0.11 2.32"}}, {"copies": 8, "per_nm²": 7.9, "each_further_copy_eV": {"rev-vdW-DF2": -0.76, "r²SCAN+rVV10": -0.84, "optB88-vdW": -0.74, "RPBE": -0.11, "range": "0.73 eV, 119% of their mean size (0.10 eV without RPBE)", "signs": "agree"}, "mean_of_all_copies_eV": {"rev-vdW-DF2": -0.67, "r²SCAN+rVV10": -0.75, "optB88-vdW": -0.66, "RPBE": -0.08}, "in_rev-vdW-DF2": {"copies_by_their_bonds": {"N to 2 Ru": 8}, "bonds_to_the_slab_Å": {"N–Ru": "2.14 to 2.16"}, "to_the_nearest_other_copy_Å": "3.53", "mean_bader_charge_e": -0.41, "work_function_eV": 2.92, "largest_move_of_a_slab_atom_Å": 0.09, "the_last_copy's_wavenumbers_cm-1": "208 271 448 640 660 707 1456 3311 3409", "structure_Å": "N 3.44 1.97 1.73; H 2.71 1.55 2.32; H 4.17 2.39 2.31; N 2.08 9.01 1.73; H 1.36 8.59 2.32; H 2.81 9.43 2.31; N 6.15 6.66 1.73; H 5.43 6.25 2.32; H 6.88 7.08 2.31; N -0.63 4.32 1.73; H -1.35 3.90 2.32; H 0.10 4.73 2.31; N 0.01 0.73 1.73; H 0.02 1.57 2.32; H 0.02 -0.11 2.31; N -1.34 7.77 1.73; H -1.34 8.61 2.32; H -1.34 6.93 2.31; N 2.73 5.43 1.73; H 2.73 6.26 2.32; H 2.73 4.58 2.31; N 6.79 3.08 1.73; H 6.79 3.92 2.32; H 6.79 2.24 2.31"}}, {"copies": 10, "per_nm²": 9.8, "each_further_copy_eV": {"rev-vdW-DF2": 0.28, "r²SCAN+rVV10": 0.18, "optB88-vdW": 0.24, "RPBE": 0.98, "range": "0.80 eV, 190% of their mean size (0.10 eV without RPBE)", "signs": "agree"}, "mean_of_all_copies_eV": {"rev-vdW-DF2": -0.48, "r²SCAN+rVV10": -0.56, "optB88-vdW": -0.48, "RPBE": 0.14}, "in_rev-vdW-DF2": {"copies_by_their_bonds": {"N to 2 Ru": 10}, "bonds_to_the_slab_Å": {"N–Ru": "2.07 to 2.22"}, "to_the_nearest_other_copy_Å": "2.81 to 3.05", "mean_bader_charge_e": -0.4, "work_function_eV": 2.63, "largest_move_of_a_slab_atom_Å": 0.28, "the_last_copy's_wavenumbers_cm-1": "214 342 461 648 719 748 1454 3306 3404", "structure_Å": "N -1.27 3.35 1.75; H -1.36 4.25 2.24; H -1.41 2.59 2.43; N -3.83 7.78 1.76; H -3.71 8.60 2.37; H -3.73 6.92 2.32; N 1.97 4.45 1.77; H 1.23 4.03 2.34; H 2.70 4.82 2.38; N 3.82 7.84 1.76; H 3.70 7.04 2.39; H 3.74 8.71 2.30; N 3.48 1.80 1.78; H 2.73 1.43 2.37; H 4.22 2.20 2.36; N 0.08 0.88 1.74; H 0.16 1.76 2.26; H 0.11 0.09 2.40; N 5.33 5.33 1.73; H 5.31 6.14 2.36; H 5.22 4.48 2.28; N 6.68 2.86 1.75; H 6.80 3.64 2.41; H 6.76 1.97 2.25; N -0.77 6.53 1.76; H -0.02 6.14 2.33; H -1.47 6.99 2.36; N 0.73 9.11 1.77; H 1.43 8.65 2.36; H -0.02 9.49 2.35"}}, {"copies": 12, "per_nm²": 11.8, "each_further_copy_eV": {"rev-vdW-DF2": 0.21, "r²SCAN+rVV10": 0.2, "optB88-vdW": 0.19, "RPBE": 0.91, "range": "0.72 eV, 191% of their mean size (0.02 eV without RPBE)", "signs": "agree"}, "mean_of_all_copies_eV": {"rev-vdW-DF2": -0.37, "r²SCAN+rVV10": -0.43, "optB88-vdW": -0.37, "RPBE": 0.27}, "in_rev-vdW-DF2": {"copies_by_their_bonds": {"N to 2 Ru": 8, "N to 1 Ru": 4}, "bonds_to_the_slab_Å": {"N–Ru": "2.08 to 2.13"}, "to_the_nearest_other_copy_Å": "2.77 to 2.79", "mean_bader_charge_e": -0.37, "work_function_eV": 3.4, "largest_move_of_a_slab_atom_Å": 0.23, "the_last_copy_is_bonded": "N to 1 Ru", "the_last_copy's_wavenumbers_cm-1": "213 301 397 412 671 704 1478 3329 3412", "structure_Å": "N -1.49 7.60 1.72; H -1.43 8.44 2.32; H -1.46 6.74 2.27; N 6.85 5.66 2.14; H 6.43 6.53 2.48; H 7.80 5.66 2.51; N 6.92 2.91 1.72; H 6.90 2.05 2.27; H 6.86 3.75 2.32; N 0.96 9.03 1.69; H 0.22 9.42 2.31; H 1.71 8.57 2.23; N 4.46 4.33 1.70; H 3.71 3.87 2.23; H 5.20 4.72 2.31; N -4.46 9.03 1.69; H -5.20 9.42 2.31; H -3.71 8.57 2.23; N 3.99 0.96 2.14; H 4.41 1.84 2.48; H 3.04 0.95 2.52; N 3.93 7.60 1.72; H 3.99 8.44 2.32; H 3.96 6.74 2.27; N 1.49 2.91 1.72; H 1.48 2.05 2.27; H 1.44 3.75 2.32; N -0.96 4.33 1.70; H -0.22 4.72 2.31; H -1.71 3.87 2.23; N 1.43 5.66 2.14; H 2.38 5.66 2.51; H 1.01 6.54 2.48; N 9.41 0.97 2.14; H 9.83 1.84 2.48; H 8.46 0.95 2.52"}}, {"copies": 13, "per_nm²": 12.8, "each_further_copy_eV": {"rev-vdW-DF2": 1.67, "r²SCAN+rVV10": 1.54, "optB88-vdW": 1.74, "RPBE": 2.62, "range": "1.08 eV, 57% of their mean size (0.20 eV without RPBE)", "signs": "agree"}, "mean_of_all_copies_eV": {"rev-vdW-DF2": -0.21, "r²SCAN+rVV10": -0.28, "optB88-vdW": -0.21, "RPBE": 0.45}, "in_rev-vdW-DF2": {"copies_by_their_bonds": {"N to 2 Ru": 10, "N to 1 Ru": 3}, "bonds_to_the_slab_Å": {"N–Ru": "2.04 to 2.18"}, "to_the_nearest_other_copy_Å": "2.61 to 2.90", "mean_bader_charge_e": -0.37, "work_function_eV": 2.98, "largest_move_of_a_slab_atom_Å": 0.46, "the_last_copy_is_bonded": "N to 2 Ru", "the_last_copy's_wavenumbers_cm-1": "283 486 525 676 840 917 1470 3253 3328", "structure_Å": "N -0.98 4.31 1.74; H -1.78 3.84 2.17; H -0.35 4.58 2.50; N 3.91 7.53 1.72; H 4.03 8.32 2.38; H 4.00 6.64 2.22; N 4.74 4.41 1.67; H 4.08 3.88 2.24; H 5.53 4.80 2.23; N 7.03 5.68 2.12; H 6.67 6.56 2.50; H 8.00 5.59 2.46; N 0.80 2.02 1.73; H 0.12 1.55 2.35; H 1.58 2.40 2.26; N 9.27 0.88 2.14; H 9.17 1.86 2.42; H 8.38 0.47 2.46; N 3.91 1.16 2.17; H 4.34 2.02 2.52; H 2.95 1.16 2.53; N -4.46 8.80 1.66; H -5.14 9.17 2.34; H -3.66 8.37 2.14; N 7.01 2.91 1.70; H 7.00 2.04 2.22; H 6.96 3.74 2.32; N -1.62 7.82 1.77; H -1.66 6.98 2.36; H -1.59 8.68 2.34; N 2.13 4.33 1.75; H 1.34 4.09 2.35; H 2.76 4.92 2.30; N 0.86 9.31 1.76; H 0.09 9.73 2.33; H 1.54 8.84 2.37; N 0.87 6.62 1.77; H 0.19 6.23 2.44; H 1.67 6.98 2.31"}}, {"copies": 14, "per_nm²": 13.8, "each_further_copy_eV": {"rev-vdW-DF2": 2.05, "r²SCAN+rVV10": 2.0, "optB88-vdW": 2.1, "RPBE": 2.92, "range": "0.92 eV, 41% of their mean size (0.10 eV without RPBE)", "signs": "agree"}, "mean_of_all_copies_eV": {"rev-vdW-DF2": -0.05, "r²SCAN+rVV10": -0.12, "optB88-vdW": -0.04, "RPBE": 0.62}, "in_rev-vdW-DF2": {"copies_by_their_bonds": {"N to 2 Ru": 10, "N to 1 Ru": 4}, "bonds_to_the_slab_Å": {"N–Ru": "2.02 to 2.18"}, "to_the_nearest_other_copy_Å": "2.52 to 2.78", "mean_bader_charge_e": -0.36, "work_function_eV": 3.04, "largest_move_of_a_slab_atom_Å": 0.48, "the_last_copy_is_bonded": "N to 2 Ru", "the_last_copy's_wavenumbers_cm-1": "335 396 473 721 810 1130 1367 2822 3337", "structure_Å": "N -4.43 9.20 1.76; H -3.69 8.66 2.20; H -5.11 9.40 2.50; N 6.29 6.64 1.74; H 5.57 6.28 2.38; H 7.11 6.95 2.27; N 1.38 6.00 2.12; H 0.61 6.66 2.33; H 2.21 6.49 2.44; N 4.01 5.43 2.12; H 3.16 5.01 2.52; H 4.76 4.83 2.47; N 0.77 8.92 1.66; H 0.03 9.36 2.26; H 1.54 8.52 2.21; N -0.71 1.83 1.84; H -1.38 2.33 2.44; H 0.08 1.58 2.44; N 7.52 1.77 1.67; H 6.88 2.14 2.37; H 8.22 1.19 2.14; N 7.41 4.38 1.71; H 6.57 3.97 2.21; H 8.01 4.90 2.35; N -1.57 7.48 1.70; H -1.42 8.21 2.40; H -1.52 6.56 2.15; N 5.19 3.01 2.10; H 5.24 2.03 2.40; H 4.24 3.28 2.36; N 3.77 0.76 2.12; H 3.54 1.69 2.47; H 2.95 0.23 2.41; N -0.74 4.56 1.78; H -1.41 4.09 2.39; H 0.03 4.96 2.34; N 1.73 3.17 1.78; H 1.78 2.34 2.38; H 1.68 4.04 2.33; N 3.80 8.05 1.75; H 3.80 8.90 2.34; H 3.86 7.16 2.31"}}, {"copies": 15, "per_nm²": 14.7, "mean_of_all_copies_eV": {"rev-vdW-DF2": 0.2, "r²SCAN+rVV10": 0.14, "optB88-vdW": 0.19, "RPBE": 0.85}, "in_rev-vdW-DF2": {"copies_by_their_bonds": {"N to 2 Ru": 10, "N to 1 Ru": 5}, "bonds_to_the_slab_Å": {"N–Ru": "1.99 to 2.17"}, "to_the_nearest_other_copy_Å": "2.39 to 2.67", "mean_bader_charge_e": -0.35, "work_function_eV": 3.31, "largest_move_of_a_slab_atom_Å": 1.34, "the_last_copy_is_bonded": "N to 2 Ru", "the_last_copy's_wavenumbers_cm-1": "352 427 563 596 817 1077 1499 3279 3340", "structure_Å": "N -1.59 7.51 1.65; H -1.56 8.37 2.26; H -1.58 6.63 2.17; N 3.71 0.68 2.18; H 4.11 1.35 2.84; H 2.72 0.69 2.42; N 3.84 8.11 1.77; H 3.86 8.98 2.31; H 3.94 7.27 2.38; N 5.19 3.04 2.06; H 5.35 2.06 2.24; H 4.20 3.16 2.26; N -0.83 4.69 1.92; H -1.53 4.23 2.50; H -0.20 5.20 2.54; N 0.53 2.99 3.41; H -0.41 3.11 3.81; H 1.02 3.84 3.75; N 4.09 5.50 2.14; H 3.20 5.51 2.64; H 4.65 4.73 2.54; N 1.04 -0.19 1.74; H 1.84 -0.70 2.12; H 0.47 0.06 2.55; N 2.34 3.25 1.87; H 2.50 2.46 2.50; H 2.43 4.15 2.35; N 6.31 6.66 1.70; H 5.52 6.26 2.28; H 7.10 6.97 2.28; N 7.37 4.39 1.71; H 6.51 4.00 2.19; H 7.93 4.95 2.35; N 1.43 6.08 2.17; H 0.60 6.64 2.37; H 2.16 6.79 2.30; N 7.45 1.77 1.68; H 8.09 1.11 2.13; H 6.86 2.17 2.41; N 0.76 8.90 1.66; H 1.56 8.53 2.18; H 0.04 9.25 2.30; N -0.87 1.72 1.86; H -1.61 2.23 2.35; H -0.31 1.31 2.61"}}, {"copies": 16, "per_nm²": 15.7, "mean_of_all_copies_eV": {"rev-vdW-DF2": 0.31, "r²SCAN+rVV10": 0.25, "optB88-vdW": 0.34, "RPBE": 1.02}, "in_rev-vdW-DF2": {"copies_by_their_bonds": {"N to 1 Ru": 8, "N to 2 Ru": 8}, "bonds_to_the_slab_Å": {"N–Ru": "2.01 to 2.13"}, "to_the_nearest_other_copy_Å": "2.41 to 2.42", "mean_bader_charge_e": -0.34, "work_function_eV": 3.29, "largest_move_of_a_slab_atom_Å": 0.15, "the_last_copy_is_bonded": "N to 1 Ru", "the_last_copy's_wavenumbers_cm-1": "281 423 498 709 777 903 1548 3240 3419", "structure_Å": "N 6.99 0.77 2.01; H 6.68 1.68 2.32; H 7.96 0.59 2.31; N -4.15 7.79 1.63; H -4.15 7.04 2.31; H -4.19 8.74 2.12; N 2.62 5.46 1.60; H 2.63 6.27 2.22; H 2.59 4.55 2.16; N 5.33 5.46 1.60; H 5.30 4.55 2.16; H 5.34 6.27 2.22; N 0.23 3.13 2.17; H 1.18 3.42 2.45; H -0.08 2.41 2.82; N -1.44 7.79 1.63; H -1.44 7.04 2.31; H -1.48 8.74 2.12; N 5.65 3.13 2.17; H 5.34 2.41 2.82; H 6.60 3.42 2.45; N 3.98 7.79 1.63; H 3.95 8.74 2.12; H 3.98 7.04 2.31; N 4.28 0.77 2.01; H 3.97 1.68 2.32; H 5.25 0.59 2.31; N 1.57 0.77 2.01; H 2.54 0.59 2.31; H 1.26 1.68 2.32; N -2.80 5.46 1.60; H -2.83 4.55 2.16; H -2.79 6.27 2.22; N -0.09 5.46 1.60; H -0.08 6.27 2.22; H -0.12 4.55 2.16; N 1.27 7.79 1.63; H 1.23 8.74 2.12; H 1.27 7.04 2.31; N 2.94 3.13 2.17; H 3.89 3.42 2.45; H 2.63 2.41 2.82; N 9.70 0.77 2.01; H 10.67 0.59 2.31; H 9.39 1.68 2.32; N 8.36 3.13 2.17; H 9.31 3.42 2.45; H 8.05 2.41 2.82"}}], "denser_layers": "With 17 copies PET-MAD's relaxations left no such layer: two copies came within bonding distance (32 starts). DFT didn't try that count. So the last row is where the search ended, and a real layer may saturate before or after it.", "unevenness": "In rev-vdW-DF2 these counts lie above patches of a thinner and a denser layer: 6 (0.20 eV a cell), 15 (0.78 eV a cell). Either the copies gather into islands, or the denser layer rebuilds the face, or the cell or the search missed a lower arrangement.", "lower_structures": ["In rev-vdW-DF2, with 15 in the cell, a start in which two copies came within bonding distance ended 2.07 eV a cell lower, so that layer is at best metastable."], "whether_the_methods_agree_on_further_copies": {"margin_eV": 0.05, "on_each_member's_sign": {"agree": 7, "disagree": 0, "too_close_to_tell": 1}, "on_each_pair's_order": {"agree": 25, "disagree": 0, "too_close_to_tell": 3}}, "doubts": ["Some of these results are doubtful; see the notes after them."], "notes_on_the_results": {"doubts": ["With 15 in the cell, atoms of the slab move by up to 1.3 Å, which the listed structures don't show. So those energies include a lifting of atoms or a rebuilding of the face, which wasn't searched for itself. They can lie several eV a cell above the lowest, so no further copy's energy is listed between such a row and the next."]}, "run_times": ["a search for a fragment's layers with the learned potential PET-MAD (124 atoms): 2,565 s on 16 vCPUs (AMD EPYC).", "anneals by molecular dynamics, and relaxations with a learned potential, and not DFT, 10 runs (67 to 112 atoms): 97 to 166 s each on one shared H100.", "relaxations with a learned potential, and not DFT, 10 runs (67 to 112 atoms): 1 s each on one shared H100.", "rev-vdW-DF2 relaxation of a slab in our DFT code, 37 runs (64 to 112 atoms): 29 to 318 s each on 16 vCPUs (AMD EPYC).", "rev-vdW-DF2 single point on a slab in our DFT code, with a search for lower electronic states, 12 runs (64 to 112 atoms): 16 to 343 s each on 16 vCPUs (AMD EPYC).", "r²SCAN+rVV10 single point on a slab in our DFT code, with a search for lower electronic states, 11 runs (64 to 112 atoms): 104 to 201 s each on 16 vCPUs (AMD EPYC, Intel Xeon).", "optB88-vdW single point on a slab in our DFT code, with a search for lower electronic states, 11 runs (64 to 112 atoms): 32 to 61 s each on 16 vCPUs (AMD EPYC).", "RPBE single point on a slab in our DFT code, with a search for lower electronic states, 11 runs (64 to 112 atoms): 24 to 42 s each on 16 vCPUs (AMD EPYC).", "rev-vdW-DF2 force constants of an adsorbate by finite differences in our DFT code, 10 runs (67 to 112 atoms): 186 to 270 s each on 16 vCPUs (AMD EPYC)."]}